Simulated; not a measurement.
{"formula": "Al2O3", "space_group": "C2/m", "property": "Seebeck coefficient against doping and temperature", "of": {"carriers": "holes"}, "method": {"name": "Boltzmann equation at a constant relaxation time, on HSE06's bands with spin–orbit coupling, as our own script fitted them to its levels and r²SCAN's", "program": "The DFT code and BoltzTraP2 26.3.1"}, "notes": ["BoltzTraP2 interpolated the bands from 284 k-points that symmetry leaves distinct, and misses further points near the edges by about 1 meV.", "Each mass is that of one parabolic band with as many holes and the same conductivity or Seebeck coefficient.", "The values without an axis are for grains of all orientations side by side. In so low a symmetry the axes are the conductivity's principal ones, which are found anew at each doping and temperature.", "While one sign of carrier conducts, the coefficient depends on how the relaxation time changes with energy, and not on its length. The second set of values has scattering in proportion to the density of states, which in doped crystals missed measurements by more, nearly always falling short, and sometimes had the wrong sign.", "Doping only moves the Fermi level in the static crystal's bands, which is crude at 10²¹ per cm³. Phonon drag and polarons are left out, and whether the crystal can be so doped or so heated isn't calculated.", "The remaining notes are on the crystal's structure and ground state.", "A real form can lie above another if it is made at high pressure or temperature. DFT can also misrank two forms, as r²SCAN puts rutile above anatase, and hcp Co above bcc.", "The gap in r²SCAN is typically 20 to 30% too narrow, by our tests."], "caution": "Some of these results are doubtful; see the notes after them.", "structure": {"cell": {"a": 11.809, "b": 2.91, "c": 5.62, "beta": 104.05}, "sites": [["Al", "4i", 0.0904, 0, 0.2957], ["Al", "4i", 0.342, 0, 0.1828], ["O", "4i", 0.1606, 0, 0.6089], ["O", "4i", 0.1735, 0, 0.067], ["O", "4i", 0.4952, 0, 0.7573]], "relaxed_in": "r²SCAN", "starting_structure": "a measured one from the Crystallography Open Database"}, "values": {"net_doping_per_cm3": [1e+18, 1e+19, 1e+20, 1e+21], "seebeck_coefficient_microvolt_per_K": {"300 K": [666, 467, 270, 96], "600 K": [743, 545, 348, 159], "900 K": [787, 588, 390, 196]}, "seebeck_coefficient_with_scattering_by_density_of_states_microvolt_per_K": {"300 K": [635, 437, 242, 71], "600 K": [706, 508, 311, 122], "900 K": [744, 546, 348, 153]}, "seebeck_coefficient_by_axis_microvolt_per_K": {"best conducting": {"300 K": [650, 452, 256, 102], "600 K": [754, 555, 358, 167], "900 K": [795, 596, 398, 202]}, "second": {"300 K": [674, 476, 278, 82], "600 K": [723, 524, 327, 139], "900 K": [765, 566, 368, 176]}, "third": {"300 K": [685, 487, 288, 106], "600 K": [760, 562, 364, 172], "900 K": [804, 606, 408, 213]}}, "conductivity_over_relaxation_time_1e18_per_ohm_m_s": {"300 K": [0.0089, 0.09, 0.91, 9.5], "600 K": [0.0092, 0.092, 0.93, 9.3], "900 K": [0.0088, 0.088, 0.88, 8.6]}, "conductivity_over_relaxation_time_by_axis_1e18_per_ohm_m_s": {"best conducting": {"300 K": [0.012, 0.12, 1.2, 12], "600 K": [0.012, 0.12, 1.2, 13], "900 K": [0.012, 0.12, 1.2, 12]}, "second": {"300 K": [0.011, 0.11, 1.1, 10], "600 K": [0.01, 0.1, 1.0, 9.3], "900 K": [0.0089, 0.089, 0.88, 8.0]}, "third": {"300 K": [0.0047, 0.047, 0.49, 5.9], "600 K": [0.0056, 0.056, 0.57, 6.1], "900 K": [0.0058, 0.058, 0.58, 5.9]}}, "fermi_level_below_the_valence_band_top_eV": {"300 K": [-0.14, -0.08, -0.01, 0.09], "600 K": [-0.32, -0.2, -0.08, 0.07], "900 K": [-0.53, -0.35, -0.17, 0.03]}, "conductivity_mass_in_electron_masses": {"300 K": [3.1, 3.1, 3.1, 3.0], "600 K": [3.0, 3.0, 3.0, 3.0], "900 K": [3.2, 3.2, 3.2, 3.3]}, "seebeck_mass_in_electron_masses": {"300 K": [3.8, 3.8, 3.7, 3.4], "600 K": [3.5, 3.5, 3.5, 3.3], "900 K": [3.2, 3.2, 3.2, 3.1]}, "highest_power_factor_over_relaxation_time_1e10_W_per_m_K2_s": {"300 K": 9.3, "600 K": 23, "900 K": 33}, "doping_at_that_power_factor_per_cm3": {"300 K": 5e+20, "600 K": 1e+21, "900 K": 1e+21}, "seebeck_coefficient_at_that_power_factor_microvolt_per_K": {"300 K": 144, "600 K": 159, "900 K": 196}, "gap_of_these_bands_eV": 6.57}, "ground_state": {"method": "r²SCAN", "program": "dft", "energy_above_hull_meV_per_atom": 21, "magnetic_order": "none"}, "notes_on_the_results": {"notes": ["The bands are r²SCAN's, corrected by a fit to HSE06's own levels at 76 k-points. Near the edges the fit misses a point that is left out of it by about 2 meV, on average.", "The bands have a gap of 6.57 eV, against a gap of 5.55 eV in r²SCAN with spin–orbit coupling.", "Within 0.3 eV of their top, the valence bands have maxima at the zone-boundary point k = (1, 0, −0.5) (one valley). Here k is in the reciprocal axes of the conventional cell. Valleys with a barrier of under 15 meV between them count as one.", "The highest power factor is sought among the dopings of 10¹⁷ to 10²¹ per cm³ that give the coefficient the carriers' own sign, and leave the Fermi level within 0.5 eV of the gap. At 600 and 900 K it is still rising at one of those limits.", "The remaining notes are on the crystal's structure and ground state.", "The crystal lies 21 meV per atom above another structure of this formula, a measured one (COD 2300448) in space group R-3c."], "on_the_method": {"known_error": "In our only tests with gaps over 1 eV in r²SCAN, on three oxides and TiCoSb, whose gaps reach 2.2 eV, it fell short of all 14 measured coefficients, typically by a third."}}, "run_times": {"this_property": ["r²SCAN+SOC single point with band energies, 5 runs (10 atoms, 96 k-points): from 4 s (bands at 28 k-points) to 10 s (bands at 138 k-points) on 16 vCPUs (AMD EPYC), summing to 37 s.", "Gaussian-process model of a hybrid's correction to the bands, 3 runs: 1 to 2 s each on 4 vCPUs (AMD EPYC), summing to 5 s.", "HSE06+SOC single point with band energies, 2 runs (10 atoms, 80 k-points, light settings): 36 s (bands at 20 k-points) and 46 s (bands at 28 k-points) on 16 vCPUs (AMD EPYC).", "BoltzTraP2, band interpolation and Boltzmann transport (10 atoms, 5 bands, 284 irreducible k-points): 8 s on 4 vCPUs (AMD EPYC).", "BoltzTraP2, band interpolation and search for valleys (10 atoms, 5 bands, 284 irreducible k-points): 5 s on 4 vCPUs (AMD EPYC).", "Together these used 33 vCPU-minutes."]}}